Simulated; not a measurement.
{"material": "monolayer SnS on Ti₂CCl₂", "family": "contacts to monolayer semiconductors", "design": {"channel": "SnS", "contact": "Ti2CCl2", "face": null}, "system": "monolayer SnS on Ti₂CCl₂", "channel": "SnS", "contact": "Ti₂CCl₂", "contact_structure": "chlorine-ended MXene", "contact_face": "(0001)", "method": "One unstrained sheet on a slab of the contact, relaxed in r²SCAN+rVV10 by our DFT code, with 0.1 eV of Gaussian smearing, from a structure that the learned potential PET-MAD had chosen and relaxed. The free sheet's HSE06 band edges, with spin–orbit shifts from r²SCAN in VASP, are placed by the electrostatic potential at the sheet's innermost atoms. The values are the cells' weighted mean.", "check_against_measurements": {"summary": "Against published spectra of 18 monolayers on clean conductors (such as those of Bruix et al.), hole barriers were 0.20 eV off (root mean square, and 0.64 at worst), and the change from one channel to another 0.13 eV off, while three monolayer transistors' electron barriers (Xing et al. and Liu et al.) were 0.16 to 0.63 eV under the calculated ones. The change from one contact to another is much less sure: in those spectra it was 0.23 eV off, no better than predicting no change (0.20), and in devices, mostly of thicker flakes that were calculated as one sheet, it was 0.34 eV off against 0.42, a gain that rests on one laboratory's series, with only 5 of 14 large calculated changes measured at half their size or more. One more measured contact gave no result, as its relaxation didn't settle. A later comparison, with one spectrum each of MoSSe, WSSe, PtTe₂, phosphorene, arsenene and PbI₂ (such as that of Sakano et al.), was worse: their hole barriers were 0.38 eV off (0.73 for phosphorene), and a change of channel 0.41 eV, against 0.73 for predicting none. Beyond those, only the dichalcogenides of Mo and W, PtSe₂, InSe and GaSe were compared. The other properties, the metallic compounds and most of the other contacts weren't.", "properties": {"electron barrier": {"bar": "missed, with an error of 0.23 eV in a change of contact in spectra, against 0.20 for predicting no change, though it met the bar in devices and, over all the spectra, for a change of channel", "least_change_taken_as_resolved": "0.45 eV"}, "hole barrier": {"bar": "missed, with an error of 0.23 eV in a change of contact in spectra, against 0.20 for predicting no change, though it met the bar in devices and, over all the spectra, for a change of channel", "least_change_taken_as_resolved": "0.45 eV"}}, "failed": {"a barrier's change between two contacts, against spectra": "an error in a change of 0.23 eV, against a bar of 0.40 and 0.20 for predicting no change, though it beat that against devices"}}, "limits": "This is an ideal, clean and static contact to an undoped sheet, unlike a metal that is evaporated straight onto one. The free sheet's edges are moved rigidly, which leaves out the contact's screening of the gap and the mixing of their states. Barriers read from transistors can be far lower. Only pure Fe, Co and Ni have spin, and no charge density wave is looked for, though a contact's free top layer can relax into one. The sheet can shift one thin slab's work function by up to about 0.3 eV.", "definitions": "The electron barrier is the sheet's conduction edge less the Fermi level, and the hole barrier the Fermi level less its valence edge. The spacing is between the two facing planes of atoms. The work of separation parts the two without letting either relax.", "free_sheet": {"structure": "puckered", "lattice_A": [3.959, 4.351], "ionisation_energy_eV": 5.134, "electron_affinity_eV": 2.996}, "values": {"electron_barrier_eV": 1.755, "hole_barrier_eV": 0.383, "work_function_of_slab_underside_eV": 4.718, "vacuum_level_change_on_adding_sheet_eV": 0.04, "rigid_work_of_separation_J_per_m2": 0.248, "spacing_between_outer_planes_A": 3.379}, "cells": [{"contact_thickness": "2 layers", "contact_strains": [0.0417, -0.0148], "area_A2": 137.8, "weight": 1, "values": {"electron_barrier_eV": 1.755, "hole_barrier_eV": 0.383, "work_function_of_slab_underside_eV": 4.718, "vacuum_level_change_on_adding_sheet_eV": 0.04, "rigid_work_of_separation_J_per_m2": 0.248, "spacing_between_outer_planes_A": 3.379}, "largest_force_eV_per_A": 0.012, "structure_from_learned_potential": {"cell_A": [[7.919, 8.701, 0.0], [-7.919, 8.701, 0.0], [0.0, 0.0, 34.572]], "symbols": ["Sn", "Sn", "S", "S", "Sn", "Sn", "S", "S", "Sn", "Sn", "S", "S", "Sn", "Sn", "S", "S", "Sn", "Sn", "S", "S", "Sn", "Sn", "S", "S", "Sn", "Sn", "S", "S", "Sn", "Sn", "S", "S", "Cl", "Cl", "Cl", "Cl", "Cl", "Cl", "Cl", "Cl", "Cl", "Cl", "Cl", "Cl", "Cl", "Cl", "Cl", "Ti", "Ti", "Ti", "Ti", "Ti", "Ti", "Ti", "Ti", "Ti", "Ti", "Ti", "Ti", "Ti", "Ti", "Ti", "C", "C", "C", "C", "C", "C", "C", "C", "C", "C", "C", "C", "C", "C", "C", "Ti", "Ti", "Ti", "Ti", "Ti", "Ti", "Ti", "Ti", "Ti", "Ti", "Ti", "Ti", "Ti", "Ti", "Ti", "Cl", "Cl", "Cl", "Cl", "Cl", "Cl", "Cl", "Cl", "Cl", "Cl", "Cl", "Cl", "Cl", "Cl", "Cl", "Cl", "Cl", "Cl", "Cl", "Cl", "Cl", "Cl", "Cl", "Cl", "Cl", "Cl", "Cl", "Cl", "Cl", "Cl", "Ti", "Ti", "Ti", "Ti", "Ti", "Ti", "Ti", "Ti", "Ti", "Ti", "Ti", "Ti", "Ti", "Ti", "Ti", "C", "C", "C", "C", "C", "C", "C", "C", "C", "C", "C", "C", "C", "C", "C", "Ti", "Ti", "Ti", "Ti", "Ti", "Ti", "Ti", "Ti", "Ti", "Ti", "Ti", "Ti", "Ti", "Ti", "Ti", "Cl", "Cl", "Cl", "Cl", "Cl", "Cl", "Cl", "Cl", "Cl", "Cl", "Cl", "Cl", "Cl", "Cl", "Cl"], "positions_A": [[-1.532, 16.745, 24.662], [0.436, 18.952, 27.554], [-1.532, 17.19, 27.201], [0.445, 19.362, 25.01], [-1.522, 21.156, 24.681], [0.473, 23.298, 27.568], [-1.523, 21.558, 27.227], [0.488, 23.686, 25.028], [2.422, 12.412, 24.672], [4.394, 14.605, 27.562], [2.413, 12.823, 27.216], [4.388, 14.992, 25.021], [2.398, 16.752, 24.692], [4.4, 18.928, 27.56], [2.403, 17.167, 27.233], [4.409, 19.284, 25.011], [2.447, 21.1, 24.674], [4.426, 23.265, 27.572], [2.454, 21.509, 27.219], [4.436, 23.666, 25.031], [2.47, 25.448, 24.686], [4.42, 27.659, 27.552], [2.463, 25.876, 27.225], [4.42, 28.076, 25.009], [6.401, 16.758, 24.72], [8.384, 18.931, 27.562], [6.399, 17.147, 27.26], [8.376, 19.3, 25.014], [6.391, 21.067, 24.667], [8.348, 23.271, 27.565], [6.388, 21.481, 27.211], [8.339, 23.669, 25.024], [4.745, 8.658, 21.258], [3.162, 5.763, 21.261], [1.582, 2.852, 21.251], [0.008, -0.043, 21.258], [3.169, 11.552, 21.251], [1.572, 8.662, 21.244], [-0.003, 5.757, 21.257], [-1.584, 2.845, 21.251], [1.588, 14.463, 21.261], [0.002, 11.561, 21.257], [-1.586, 8.665, 21.236], [-3.165, 5.757, 21.256], [-1.584, 14.466, 21.264], [-3.17, 11.561, 21.257], [-4.74, 8.662, 21.242], [6.336, 9.644, 19.592], [4.751, 6.751, 19.596], [3.167, 3.853, 19.594], [-6.333, 9.649, 19.588], [-3.166, 3.851, 19.592], [3.167, 9.648, 19.589], [1.582, 6.748, 19.592], [-0.0, 3.851, 19.592], [-4.748, 6.748, 19.591], [1.585, 12.554, 19.594], [-0.0, 9.655, 19.585], [-1.583, 6.747, 19.59], [0.002, 15.452, 19.596], [-1.583, 12.555, 19.596], [-3.166, 9.655, 19.584], [4.752, 10.613, 18.497], [3.166, 7.712, 18.498], [1.583, 4.813, 18.498], [-0.001, 1.912, 18.497], [3.167, 13.514, 18.498], [1.584, 10.616, 18.495], [-0.001, 7.713, 18.495], [-1.584, 4.812, 18.496], [-6.334, 7.712, 18.497], [-0.0, 13.516, 18.501], [-1.584, 10.618, 18.494], [-3.167, 7.713, 18.494], [6.335, 7.712, 18.5], [-3.168, 13.516, 18.501], [-4.753, 10.616, 18.494], [4.75, 8.677, 17.392], [3.167, 5.779, 17.394], [1.582, 2.878, 17.392], [-0.001, -0.024, 17.392], [3.167, 11.579, 17.392], [1.583, 8.677, 17.39], [-0.001, 5.777, 17.392], [-1.585, 2.876, 17.392], [1.582, 14.48, 17.394], [-0.001, 11.582, 17.392], [-1.585, 8.678, 17.388], [-3.168, 5.777, 17.391], [-1.585, 14.481, 17.395], [-3.168, 11.582, 17.392], [-4.752, 8.677, 17.389], [6.335, 9.668, 15.743], [4.751, 6.768, 15.743], [3.168, 3.867, 15.743], [-6.335, 9.668, 15.743], [-3.168, 3.867, 15.743], [3.168, 9.668, 15.743], [1.584, 6.768, 15.743], [0.0, 3.867, 15.743], [-4.751, 6.768, 15.743], [1.584, 12.568, 15.743], [0.0, 9.668, 15.743], [-1.584, 6.768, 15.743], [0.0, 15.469, 15.743], [-1.584, 12.568, 15.743], [-3.168, 9.668, 15.743], [4.751, 8.701, 12.513], [3.168, 5.801, 12.513], [1.584, 2.9, 12.513], [0.0, 0.0, 12.513], [3.168, 11.602, 12.513], [1.584, 8.701, 12.513], [0.0, 5.801, 12.513], [-1.584, 2.9, 12.513], [1.584, 14.502, 12.513], [0.0, 11.602, 12.513], [-1.584, 8.701, 12.513], [-3.168, 5.801, 12.513], [-1.584, 14.502, 12.513], [-3.168, 11.602, 12.513], [-4.751, 8.701, 12.513], [6.335, 9.668, 10.858], [4.751, 6.768, 10.858], [3.168, 3.867, 10.858], [-6.335, 9.668, 10.858], [-3.168, 3.867, 10.858], [3.168, 9.668, 10.858], [1.584, 6.768, 10.858], [0.0, 3.867, 10.858], [-4.751, 6.768, 10.858], [1.584, 12.568, 10.858], [0.0, 9.668, 10.858], [-1.584, 6.768, 10.858], [0.0, 15.469, 10.858], [-1.584, 12.568, 10.858], [-3.168, 9.668, 10.858], [4.751, 10.635, 9.758], [3.168, 7.734, 9.758], [1.584, 4.834, 9.758], [0.0, 1.934, 9.758], [3.168, 13.535, 9.758], [1.584, 10.635, 9.758], [0.0, 7.734, 9.758], [-1.584, 4.834, 9.758], [-6.335, 7.734, 9.758], [0.0, 13.535, 9.758], [-1.584, 10.635, 9.758], [-3.168, 7.734, 9.758], [6.335, 7.734, 9.758], [-3.168, 13.535, 9.758], [-4.751, 10.635, 9.758], [4.751, 8.701, 8.654], [3.168, 5.801, 8.654], [1.584, 2.9, 8.654], [0.0, 0.0, 8.654], [3.168, 11.602, 8.654], [1.584, 8.701, 8.654], [0.0, 5.801, 8.654], [-1.584, 2.9, 8.654], [1.584, 14.502, 8.654], [0.0, 11.602, 8.654], [-1.584, 8.701, 8.654], [-3.168, 5.801, 8.654], [-1.584, 14.502, 8.654], [-3.168, 11.602, 8.654], [-4.751, 8.701, 8.654], [6.335, 9.668, 7.0], [4.751, 6.768, 7.0], [3.168, 3.867, 7.0], [-6.335, 9.668, 7.0], [-3.168, 3.867, 7.0], [3.168, 9.668, 7.0], [1.584, 6.768, 7.0], [0.0, 3.867, 7.0], [-4.751, 6.768, 7.0], [1.584, 12.568, 7.0], [0.0, 9.668, 7.0], [-1.584, 6.768, 7.0], [0.0, 15.469, 7.0], [-1.584, 12.568, 7.0], [-3.168, 9.668, 7.0]]}, "structure_after_dft": {"cell_A": [[7.919, 8.701, 0.0], [-7.919, 8.701, 0.0], [0.0, 0.0, 34.572]], "symbols": ["Sn", "Sn", "S", "S", "Sn", "Sn", "S", "S", "Sn", "Sn", "S", "S", "Sn", "Sn", "S", "S", "Sn", "Sn", "S", "S", "Sn", "Sn", "S", "S", "Sn", "Sn", "S", "S", "Sn", "Sn", "S", "S", "Cl", "Cl", "Cl", "Cl", "Cl", "Cl", "Cl", "Cl", "Cl", "Cl", "Cl", "Cl", "Cl", "Cl", "Cl", "Ti", "Ti", "Ti", "Ti", "Ti", "Ti", "Ti", "Ti", "Ti", "Ti", "Ti", "Ti", "Ti", "Ti", "Ti", "C", "C", "C", "C", "C", "C", "C", "C", "C", "C", "C", "C", "C", "C", "C", "Ti", "Ti", "Ti", "Ti", "Ti", "Ti", "Ti", "Ti", "Ti", "Ti", "Ti", "Ti", "Ti", "Ti", "Ti", "Cl", "Cl", "Cl", "Cl", "Cl", "Cl", "Cl", "Cl", "Cl", "Cl", "Cl", "Cl", "Cl", "Cl", "Cl", "Cl", "Cl", "Cl", "Cl", "Cl", "Cl", "Cl", "Cl", "Cl", "Cl", "Cl", "Cl", "Cl", "Cl", "Cl", "Ti", "Ti", "Ti", "Ti", "Ti", "Ti", "Ti", "Ti", "Ti", "Ti", "Ti", "Ti", "Ti", "Ti", "Ti", "C", "C", "C", "C", "C", "C", "C", "C", "C", "C", "C", "C", "C", "C", "C", "Ti", "Ti", "Ti", "Ti", "Ti", "Ti", "Ti", "Ti", "Ti", "Ti", "Ti", "Ti", "Ti", "Ti", "Ti", "Cl", "Cl", "Cl", "Cl", "Cl", "Cl", "Cl", "Cl", "Cl", "Cl", "Cl", "Cl", "Cl", "Cl", "Cl"], "positions_A": [[-1.531, 16.741, 24.529], [0.44, 18.941, 27.44], [-1.53, 17.188, 27.059], [0.446, 19.373, 24.895], [-1.526, 21.16, 24.556], [0.475, 23.273, 27.484], [-1.525, 21.546, 27.1], [0.481, 23.688, 24.946], [2.417, 12.416, 24.543], [4.393, 14.574, 27.487], [2.414, 12.815, 27.085], [4.388, 14.988, 24.949], [2.4, 16.739, 24.569], [4.402, 18.914, 27.461], [2.407, 17.167, 27.099], [4.407, 19.305, 24.913], [2.447, 21.106, 24.54], [4.43, 23.25, 27.461], [2.45, 21.509, 27.081], [4.433, 23.672, 24.922], [2.464, 25.442, 24.561], [4.421, 27.646, 27.438], [2.456, 25.873, 27.091], [4.416, 28.082, 24.893], [6.394, 16.737, 24.601], [8.382, 18.917, 27.459], [6.394, 17.148, 27.13], [8.376, 19.312, 24.911], [6.389, 21.062, 24.524], [8.348, 23.252, 27.464], [6.389, 21.48, 27.064], [8.343, 23.674, 24.924], [4.745, 8.665, 21.178], [3.164, 5.767, 21.186], [1.579, 2.854, 21.17], [0.009, -0.036, 21.176], [3.172, 11.554, 21.17], [1.571, 8.67, 21.161], [-0.002, 5.764, 21.185], [-1.584, 2.847, 21.166], [1.587, 14.468, 21.185], [0.003, 11.564, 21.178], [-1.585, 8.673, 21.149], [-3.166, 5.763, 21.185], [-1.583, 14.469, 21.187], [-3.17, 11.565, 21.179], [-4.739, 8.67, 21.158], [6.335, 9.641, 19.512], [4.75, 6.748, 19.52], [3.166, 3.848, 19.516], [-6.334, 9.645, 19.509], [-3.166, 3.847, 19.514], [3.167, 9.644, 19.51], [1.582, 6.746, 19.516], [-0.001, 3.847, 19.514], [-4.749, 6.746, 19.515], [1.585, 12.549, 19.516], [-0.0, 9.651, 19.504], [-1.584, 6.744, 19.513], [0.002, 15.449, 19.52], [-1.584, 12.55, 19.518], [-3.167, 9.651, 19.504], [4.752, 10.615, 18.434], [3.167, 7.714, 18.436], [1.583, 4.815, 18.437], [-0.001, 1.914, 18.433], [3.168, 13.516, 18.437], [1.585, 10.618, 18.432], [-0.001, 7.715, 18.432], [-1.584, 4.814, 18.435], [-6.334, 7.714, 18.435], [0.0, 13.518, 18.439], [-1.584, 10.621, 18.431], [-3.167, 7.715, 18.432], [6.335, 7.713, 18.437], [-3.168, 13.518, 18.439], [-4.752, 10.619, 18.432], [4.751, 8.682, 17.355], [3.168, 5.785, 17.358], [1.583, 2.885, 17.355], [0.0, -0.019, 17.355], [3.168, 11.586, 17.355], [1.584, 8.684, 17.353], [0.0, 5.784, 17.356], [-1.584, 2.883, 17.355], [1.584, 14.486, 17.357], [0.001, 11.588, 17.355], [-1.584, 8.685, 17.351], [-3.167, 5.783, 17.355], [-1.584, 14.487, 17.359], [-3.168, 11.589, 17.355], [-4.751, 8.684, 17.352], [6.335, 9.668, 15.697], [4.751, 6.768, 15.697], [3.168, 3.867, 15.697], [-6.335, 9.668, 15.697], [-3.168, 3.867, 15.697], [3.168, 9.668, 15.697], [1.584, 6.768, 15.697], [0.0, 3.867, 15.697], [-4.751, 6.768, 15.697], [1.584, 12.568, 15.697], [0.0, 9.668, 15.697], [-1.584, 6.768, 15.697], [0.0, 15.469, 15.697], [-1.584, 12.568, 15.697], [-3.168, 9.668, 15.697], [4.751, 8.701, 12.601], [3.168, 5.801, 12.601], [1.584, 2.9, 12.601], [0.0, 0.0, 12.601], [3.168, 11.602, 12.601], [1.584, 8.701, 12.601], [0.0, 5.801, 12.601], [-1.584, 2.9, 12.601], [1.584, 14.502, 12.601], [0.0, 11.602, 12.601], [-1.584, 8.701, 12.601], [-3.168, 5.801, 12.601], [-1.584, 14.502, 12.601], [-3.168, 11.602, 12.601], [-4.751, 8.701, 12.601], [6.335, 9.668, 10.942], [4.751, 6.768, 10.942], [3.168, 3.867, 10.942], [-6.335, 9.668, 10.942], [-3.168, 3.867, 10.942], [3.168, 9.668, 10.942], [1.584, 6.768, 10.942], [0.0, 3.867, 10.942], [-4.751, 6.768, 10.942], [1.584, 12.568, 10.942], [0.0, 9.668, 10.942], [-1.584, 6.768, 10.942], [0.0, 15.469, 10.942], [-1.584, 12.568, 10.942], [-3.168, 9.668, 10.942], [4.751, 10.635, 9.863], [3.168, 7.734, 9.863], [1.584, 4.834, 9.863], [0.0, 1.934, 9.863], [3.168, 13.535, 9.863], [1.584, 10.635, 9.863], [0.0, 7.734, 9.863], [-1.584, 4.834, 9.863], [-6.335, 7.734, 9.863], [0.0, 13.535, 9.863], [-1.584, 10.635, 9.863], [-3.168, 7.734, 9.863], [6.335, 7.734, 9.863], [-3.168, 13.535, 9.863], [-4.751, 10.635, 9.863], [4.751, 8.701, 8.784], [3.168, 5.801, 8.784], [1.584, 2.9, 8.784], [0.0, 0.0, 8.784], [3.168, 11.602, 8.784], [1.584, 8.701, 8.784], [0.0, 5.801, 8.784], [-1.584, 2.9, 8.784], [1.584, 14.502, 8.784], [0.0, 11.602, 8.784], [-1.584, 8.701, 8.784], [-3.168, 5.801, 8.784], [-1.584, 14.502, 8.784], [-3.168, 11.602, 8.784], [-4.751, 8.701, 8.784], [6.335, 9.668, 7.123], [4.751, 6.768, 7.123], [3.168, 3.867, 7.123], [-6.335, 9.668, 7.123], [-3.168, 3.867, 7.123], [3.168, 9.668, 7.123], [1.584, 6.768, 7.123], [0.0, 3.867, 7.123], [-4.751, 6.768, 7.123], [1.584, 12.568, 7.123], [0.0, 9.668, 7.123], [-1.584, 6.768, 7.123], [0.0, 15.469, 7.123], [-1.584, 12.568, 7.123], [-3.168, 9.668, 7.123]]}}], "run_times": ["starting structure from the learned potential PET-MAD (182 atoms): 63 s on 16 vCPUs (AMD EPYC).", "r²SCAN+rVV10 relaxation in our DFT code (182 atoms): 760 s on 60 vCPUs (AMD EPYC).", "r²SCAN+rVV10 single point in our DFT code (182 atoms): 229 s on 60 vCPUs (AMD EPYC).", "r²SCAN+rVV10 single points on the whole and its two parts in our DFT code (182 atoms): 190 s on 60 vCPUs (AMD EPYC)."]}